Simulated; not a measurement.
{"formula": "RbNa2H3", "space_group": "Immm", "property": "refractive index and optical absorption", "method": {"name": "r²SCAN by independent particles, moved to HSE06's gap, without excitons, local fields, phonons or spin–orbit coupling", "program": "dft", "known_error": "In our tests on 54 crystals with direct gaps over 1.2 eV, it missed the refractive index measured below the gap by 3% on average, while Abbe numbers were about a quarter too high, and absorption near the edge was often only half the measured."}, "notes": ["Coordinates of k are in the reciprocal axes of the conventional cell.", "The remaining notes are on the crystal's structure and ground state.", "The gap in r²SCAN is typically 20 to 30% too narrow, by our tests."], "values": {"refractive_index_at_long_wavelengths": 1.63, "electronic_permittivity": 2.66, "refractive_index_at_589_nm": 1.68, "refractive_index_at_589_nm_by_polarisation": {"along a": 1.68, "along b": 1.66, "along c": 1.69}, "birefringence_at_long_wavelengths": 0.018, "birefringence_at_589_nm": 0.024, "abbe_number": 18, "onset_of_direct_absorption_at_1_per_μm_eV": 4.19, "onset_above_band_gap_eV": 0.14, "onset_of_direct_absorption_at_10_per_μm_eV": 4.9, "direct_absorption_at_589_nm_per_μm": 0, "efficiency_of_an_ideal_solar_cell_0.5_μm_thick_by_direct_absorption_percent": 0.0}, "structure": {"cell": {"a": 3.874, "b": 4.756, "c": 11.942}, "sites": [["Rb", "2a", 0, 0, 0], ["Na", "4i", 0, 0, 0.3109], ["H", "2c", 0.5, 0.5, 0], ["H", "4j", 0.5, 0, 0.2051]], "relaxed_in": "r²SCAN", "starting_structure": "a calculated one, made by putting other elements into a structure from the Materials Project or the Crystallography Open Database and relaxing it with the learned potential PET-OMat"}, "ground_state": {"method": "r²SCAN", "program": "dft", "energy_above_hull_meV_per_atom": 14, "magnetic_order": "none"}, "notes_on_the_results": {"notes": ["Every transition is moved up by 0.53 eV, which makes the least direct gap 4.18 eV, as in HSE06. The band gap in HSE06 is 4.06 eV, and without phonons nothing is absorbed between the two.", "The transition across r²SCAN's least direct gap, at the zone-boundary point k = (0.5, 0, 0.5), is allowed: its Kane energy 2|p|²/m is 1.05 eV, as a mean over polarisations (1.9 along a, 0.00 along b and 1.3 along c).", "Some polarisation reaches 1 per μm at 4.18 eV, and at 4.44 eV all of them do, a spread of 0.26 eV. By axis, it is first reached at 4.18 eV along a, 4.44 eV along b and 4.19 eV along c.", "Up to 11 eV, the mean ε₂, smoothed by 0.1 eV, has a peak of 6.2 at 6.8 eV.", "The onsets share the error of HSE06's gap. In our tests on crystals other than halides to which it gave 4 to 6 eV, HSE06 missed 14 measured band gaps by 0.4 eV on average, nearly always too narrow, and 28 edges of absorption by as much, either way."]}, "run_times": {"this_property": ["HSE06 single point with band energies (6 atoms, 48 k-points, bands at 3 k-points): 6 s on 16 vCPUs (Intel Xeon).", "r²SCAN single point with independent-particle optics (6 atoms, 144 k-points, 38 bands, k·p interpolation between the k-points): 20 s on 4 vCPUs (Intel Xeon).", "r²SCAN single point with independent-particle optics (6 atoms, 144 k-points, 1 k-point for the optics, 13 empty bands): 6 s on 4 vCPUs (Intel Xeon).", "Together these used 3.3 vCPU-minutes."]}}